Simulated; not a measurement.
{"formula": "Ti3CTe3", "space_group": "P2_1/m", "property": "optical response and colour of a metal", "method": {"name": "r²SCAN+rVV10", "program": "dft", "known_error": "In our tests on 21 metals, its reflectance near 633 nm missed the measured one by 4 percentage points in the median, but by 19 to 28 in copper, TiN and AuAl₂, and in an earlier test by 38 in VN."}, "notes": ["The spectrum is that of independent particles, without local fields or spin–orbit coupling. The free electrons' damping isn't calculated, but taken as 0.1 eV. The transitions between bands are smeared by 0.1 eV, and their lifetimes, which would smooth peaks and dips, are left out.", "A reflectance is a flat surface's at normal incidence, and the colour is that of its mirror reflection in daylight. They and ε are means over polarisations. The film is free-standing and has that mean ε, and the sunlight is AM1.5G. The sphere is far smaller than the wavelength, and a value for a range is a mean over photon energy.", "The lowest plasmon is taken as the first energy at which ε₁ rises through zero with an ε₂ under 2, or under 5 if that zero is sharp. The strongest peak of energy loss can lie far higher. Over 8 eV ε₁ often grazes zero, so the plasmon can be many eV wide, and another zero could have counted. Its energy hasn't been tested against measurement."], "caution": "Some of these results are doubtful; see the notes after them.", "structure": {"cell": {"a": 7.666, "b": 3.443, "c": 10.844, "beta": 92.51}, "sites": [["Ti", "2e", 0.0847, 0.25, 0.4072], ["Ti", "2e", 0.1122, 0.25, 0.7997], ["Ti", "2e", 0.7143, 0.25, 0.387], ["C", "2e", 0.1103, 0.25, 0.6072], ["Te", "2e", 0.1388, 0.25, 0.1397], ["Te", "2e", 0.6213, 0.25, 0.6207], ["Te", "2e", 0.6244, 0.25, 0.1377]], "relaxed_in": "r²SCAN+rVV10", "starting_structure": "a calculated one from the Alexandria database"}, "values": {"unscreened_plasma_energy_of_free_electrons_eV": 2.12, "least_unscreened_plasma_energy_over_polarisations_eV": 0.56, "polarisation_of_plasmon_and_onset": "in the direction in which the crystal conducts best", "lowest_plasmon_eV": 18.71, "interband_onset_eV": null, "reflectance_percent": {"450 nm": 40, "550 nm": 40, "633 nm": 44, "650 nm": 44}, "permittivity_at_633_nm": {"ε1": 5.1, "ε2": 14}, "interband_ε2": {"0.5 eV": 29, "0.75 eV": 18, "1 eV": 15, "1.25 eV": 21, "1.5 eV": 18, "2 eV": 14, "3 eV": 12, "5 eV": 8.6}, "colour_CIELAB": {"L*": 70, "a*": 3, "b*": 1, "C*": 3}, "sunlight_absorbed_by_an_opaque_piece_percent": 53, "daylight_through_a_10_nm_film_percent": 33, "width_of_hyperbolic_range_eV": 0.31, "absorption_of_a_small_sphere_in_water_um2_per_um3": {"400 to 700 nm": 14, "700 to 1350 nm": 6.0}, "mean_interband_ε2_from_800_to_2500_nm": 19}, "ground_state": {"method": "r²SCAN+rVV10", "program": "dft", "energy_above_hull_meV_per_atom": 84, "magnetic_order": "none"}, "notes_on_the_results": {"notes": ["The free electrons' plasma energy is 2.12 eV (3.5 along b, 0.9 nearly perpendicular to the bc plane and 0.6 at 7° from c). The plasmon is given for light polarised in the direction in which the crystal conducts best. That polarisation's ε₁ first rises through zero at 1.21 eV, but with an ε₂ of 13 that is too damped to count as a plasmon. The lowest zero that is sharp, or has little loss, is the plasmon at 18.71 eV.", "Up to 8 eV, the mean ε₂ of the transitions between bands has a local peak of 20 at 1.3 eV. For light polarised in the direction in which the crystal conducts best, the ε₂ of the transitions between bands is already over 1 at 0.3 eV, the lowest energy that is looked at, so no onset is given. A clear window, in which it stays under 1 just above the plasmon, is looked for only where the plasmon lies under 5 eV.", "At 633 nm, depending on the polarisation, the reflectance runs from 41 to 49%, a contrast of 8 points.", "The absorption of a small sphere of it in water has no strong, clear peak between 0.5 and 5 eV, but rises to 53 μm² per μm³ by 5 eV. The sphere's plasmon needs ε₁ near −3.5 and a small ε₂.", "From 0.68 eV to 0.99 eV the crystal is hyperbolic: ε₁ is negative for one polarisation and positive for another, and in both larger in size than ε₂. The loss matters least at 0.84 eV, where ε is −26 + 18i along b and 21 + 11i at 43° from a. Its lower end is set by the negative ε₁, and just beyond it ε is −42 + 42i along b. Its upper end is set by the negative ε₁, and just beyond it ε is −10 + 11i along b.", "Local fields would change ε most for light polarised perpendicular to its layers. Its free electrons move almost only along one direction. Such a metal often opens a gap by a Peierls distortion, which needs a larger cell or less symmetry than the relaxation allows."]}, "run_times": {"this_property": ["r²SCAN+rVV10 single point with independent-particle optics (14 atoms, 216 k-points, 108-point k-mesh for the optics, 201 bands, k·p interpolation between the k-points): 59 s on 16 vCPUs (Intel Xeon)."]}}